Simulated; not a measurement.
{"material": "amorphous Si₅₂Al₂₈P₂₀ oxide", "nominal_atomic_percent": {"Al": 9.46, "O": 66.22, "P": 6.76, "Si": 17.57}, "how_its_cells_were_made": "The learned potential PET-MAD-S 1.6 cooled 6 melts of about 99 atoms (starting temperature 3800 to 4500 K) at 83 to 99 K/ps, with its pressure corrected to DFT's, to 45% of their starting temperature, and then to 300 K in a few ps. VASP, in r²SCAN+rVV10 without spin, then relaxed each glass's atoms and volume at 0 K. Springs kept the hot anions from pairing. So fast a quench leaves more disorder than a real glass has, and the composition may really crystallise or unmix.", "cell": "Number 5 of 6. One cell's values scatter about the glass's.", "atoms_in_the_cell": {"Al": 10, "O": 66, "P": 6, "Si": 18}, "structure": {"method": "A learned potential's quench, last relaxed in r²SCAN+rVV10 by our DFT code.", "cubic_cell_side_angstrom": 11.439, "positions_angstrom": {"Al": [[5.0, 8.23, 1.08], [3.0, 4.87, 9.27], [6.26, 2.01, 6.76], [1.65, 8.78, 9.07], [8.71, 0.43, 8.37], [1.5, 0.12, 4.55], [1.68, 8.63, 3.53], [5.19, 9.03, 6.88], [9.08, 2.74, 6.71], [3.22, 3.24, 11.35]], "O": [[5.44, 9.38, 5.18], [0.88, 7.36, 4.32], [3.84, 7.92, 6.63], [1.42, 1.36, 7.86], [8.38, 3.83, 5.54], [6.55, 8.72, 0.36], [10.2, 6.45, 5.72], [3.8, 1.71, 0.48], [8.09, 10.24, 8.55], [3.17, 9.34, 4.09], [0.65, 10.14, 3.63], [2.76, 3.03, 9.48], [1.08, 10.29, 8.55], [3.39, 8.15, 9.05], [1.27, 1.12, 10.44], [5.8, 11.4, 10.16], [11.2, 4.03, 10.18], [4.24, 4.62, 10.52], [9.12, 4.58, 1.33], [5.4, 1.5, 8.22], [3.41, 5.82, 7.89], [10.38, 5.74, 8.24], [4.83, 6.55, 0.82], [6.53, 5.55, 5.0], [5.0, 10.91, 3.36], [9.65, 1.87, 3.1], [3.04, 0.81, 4.33], [10.34, 2.05, 5.79], [9.88, 10.3, 2.13], [8.08, 1.26, 9.81], [8.0, 5.69, 7.1], [5.1, 1.9, 2.9], [9.2, 8.0, 7.6], [0.39, 1.38, 3.85], [0.81, 11.14, 6.05], [8.79, 4.97, 10.12], [6.58, 8.3, 7.48], [1.38, 8.68, 10.8], [1.53, 7.58, 7.7], [9.06, 9.01, 0.02], [0.22, 1.44, 1.27], [10.39, 0.31, 7.98], [11.34, 3.8, 2.53], [7.95, 11.26, 0.52], [1.76, 3.88, 0.49], [7.92, 1.41, 7.04], [10.28, 6.13, 3.13], [9.99, 8.52, 4.09], [5.15, 8.52, 2.8], [7.69, 7.87, 9.73], [1.72, 8.37, 1.8], [4.94, 10.47, 7.93], [3.64, 9.2, 0.47], [10.6, 11.08, 11.2], [6.41, 1.85, 0.51], [8.17, 6.82, 0.5], [9.8, 11.11, 4.59], [4.66, 3.85, 1.32], [1.62, 10.68, 0.81], [6.7, 4.75, 0.13], [3.49, 0.44, 9.35], [9.59, 3.24, 8.25], [1.72, 5.71, 10.07], [5.46, 1.26, 5.41], [11.39, 5.75, 0.74], [6.33, 3.77, 6.86]], "P": [[7.22, 4.76, 6.02], [3.05, 7.32, 7.78], [4.7, 9.49, 3.88], [7.81, 8.13, 11.22], [4.94, 0.21, 8.88], [2.11, 9.2, 0.59]], "Si": [[4.63, 0.93, 4.1], [9.44, 6.46, 7.14], [8.23, 5.2, 0.14], [10.22, 1.22, 4.5], [10.42, 9.98, 3.62], [9.36, 10.5, 0.63], [5.16, 5.08, 0.37], [7.09, 0.77, 10.93], [0.81, 4.87, 11.1], [0.47, 0.01, 7.59], [10.73, 7.08, 4.35], [11.15, 2.22, 2.54], [0.56, 0.33, 0.17], [5.06, 2.21, 1.34], [10.01, 4.45, 9.17], [10.54, 5.09, 1.95], [2.23, 1.5, 9.21], [7.89, 8.7, 8.26]]}}, "density": {"method": "The volume that VASP's r²SCAN+rVV10 gave after the learned potential's quench.", "known_error": "It was 4% from the measured density (root mean square) in 45 oxide glasses and dense films.", "g_per_cm3": 2.24}, "thermal_conductivity": {"method": "Calculated by the harmonic theory of Allen and Feldman, in r²SCAN+rVV10 without spin, by our plane-wave PAW DFT code. That relaxed the cell's atoms again at its volume, to 0.003 eV/Å, and found its force constants by perturbation theory, at 500 eV and Γ. They were interpolated to 4×4×4 wavevectors, with the long-ranged forces of the Born charges. A mode's diffusivity sums its couplings to the others by the heat flux, and we gave that sum's delta function a Gaussian's standard deviation of 1.5 meV, which is four spacings of the lower half of the modes. The modes have Bose–Einstein statistics, and the structure is frozen at every temperature. Anharmonicity, the long free paths of sound waves, any electrons' heat and a film's interfaces are left out.", "known_error": "It usually reads low, and it failed its check on films. For about 55 bulk oxide glasses at room temperature, it gave a median 0.8 of the measured value, and 0.65 to 1.1 for eight in ten. About a quarter of those were measured as diffusivities, which we multiplied by our own heat capacities. For 19 oxide and nitride films the median was 0.8 too, but that range was 0.5 to 1.6, and it predicted the changes between one laboratory's films no better than assuming none. In–Zn and In–Ga–Zn oxides read 0.45 to 0.75, and no oxide of Hf or Zr could be checked. Other temperatures are nearly unchecked, and the cold values can be much lower still, as Si₃N₄'s was at 100 K.", "at_300_k_w_per_m_k": 0.86, "along_x_y_and_z_at_300_k_w_per_m_k": [0.812, 0.847, 0.921], "by_temperature_w_per_m_k": {"100 K": 0.432, "150 K": 0.598, "200 K": 0.714, "250 K": 0.797, "300 K": 0.86, "400 K": 0.946, "500 K": 1.0, "600 K": 1.04}}, "dielectric_response": {"method": "Perturbation theory in r²SCAN+rVV10 by our DFT code, on a shifted 2×2×2 mesh, with the ions' part from the harmonic modes at Γ. One soft mode can dominate that part in a cell.", "known_error": "These weren't themselves checked against measurements. In 356 oxide cells both constants were a median 2% above those of a method in VASP, whose static constant erred by about 25% against measured oxides. That one was 1.6 to 1.8 times too high for five of nine films with much La or Zr, and only 0.4 to 0.6 of the four highest measured constants, those of Nb₂O₅, SrTa₂O₆, LaLuO₃ and a bismuth borate.", "electronic_dielectric_constant": 2.16, "static_dielectric_constant": 4.08, "mean_born_charges_e": {"Al": 2.67, "O": -1.58, "P": 3.36, "Si": 3.19}}, "run_times": ["r²SCAN+rVV10 relaxation, perturbation theory with a field and Allen–Feldman sums in our DFT code (100 atoms): 432 s on 16 vCPUs (AMD EPYC)."]}